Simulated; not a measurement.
{"fragment": "CH2CHCH", "formula": "C3H4", "face": "tetragonal WSi₂(112)", "about": "Part of a network of reactions for the thermal atomic layer deposition of WSi2 on itself. The slab was cut from the crystal at rev-vdW-DF2's lattice (a = 3.226, c = 7.858 Å), and is 8.4 Å thick, with its lowest 57% of atoms held and Si outermost. In rev-vdW-DF2 it had the lowest surface energy of 19 endings of 9 low-index faces that aren't polar, each in its smallest cell, at chemical potentials midway between those of the film's equilibria with its two neighbouring solids. In rev-vdW-DF2's tests of this slab with Cl, CO and an adatom, a finer k-mesh than the energies' moved an energy of adsorption by up to 0.005 eV (0.3%), a wider cell (where the site was the same) by 0.04 eV (2.4%), and more held layers by 0.09 eV (5.5%), where the percentages are of those energies' mean size. Its outer atoms shift off their symmetric places, in patterns that lie within 0.02 eV a cell of one another. The film is taken to be this form of the crystal, though it may grow in another, or be amorphous.", "method": "Plane-wave PAW DFT. rev-vdW-DF2 made the structures and vibrations, from starts that learned potentials proposed, and r²SCAN+rVV10, optB88-vdW and RPBE are single points on those structures. optB88-vdW is close kin to rev-vdW-DF2, so their agreement shows little, and RPBE has no dispersion, so it binds large fragments too weakly. A star marks what is adsorbed. Each fragment is alone in its cell on a clean face, where a film that grows is crowded and rough. Energies are electronic, with no zero-point energy unless they say so. The slab is W24Si60, with its lowest 48 atoms held, in a cell of 1.24 nm² by 25 Å, with a dipole correction. Its k-mesh is 2×2 shifted for structures and 3×3 for energies, which are extrapolated from a Gaussian smearing of 0.2 eV. Each energy had a search for lower electronic states. rev-vdW-DF2's also tested for a magnet, and the other methods have spin only where it found one. Free molecules and solids were relaxed in rev-vdW-DF2 too, in cells and meshes of their own, and each method has one cutoff for them and the slab. Atoms count as bonded within 1.22 times the sum of their covalent radii plus 0.1 Å, and hollows of different stacking aren't told apart. Wavenumbers are with the slab held still, so by the reduced mass the stretch of a bond to one of its atoms is too low, by up to about half where that atom is much the lighter.", "search": "The learned potential PET-MAD relaxed 112 starts, which were made by docking it at random sites. It then tried 64 changes to the lowest. Another learned potential relaxed 144 more starts. DFT relaxed 5 of the proposed structures.", "known_errors": ["Against 9 binding energies of H, O and small molecules on Ru, Rh and Ir, derived from measurements, the mean absolute error was 0.33 eV (29% of the mean size) in rev-vdW-DF2, 0.49 (43%) in r²SCAN+rVV10, 0.33 (29%) in optB88-vdW and 0.29 (25%) in RPBE. In rev-vdW-DF2, all of them were too strong. RPBE's error is mostly that of NH₃ and two alkanes, which it binds too weakly or not at all. In rev-vdW-DF2, 7 differences between them of over 0.2 eV (0.61 on average) were 25% off, and 100% had the right sign. So rev-vdW-DF2 missed our pass mark (0.2 eV and 25%, with differences under 50% off and 85% right in sign). Trends between faces are barely tested. No measured case had a halogen, a precursor or a large ligand, or was on Mo or a compound.", "A random 75 early fragments were searched again, about three times as hard and from another seed. In rev-vdW-DF2 that found a state over 0.1 eV lower (3% of a mean formation energy) in 6 of them, by at most 0.8 eV. The larger ones among them had had about 50 to 65 starts on PET-MAD, where later ones have 112."], "formation_energy_eV": {"reaction": "3 CH4(g) → CH2CHCH* + 4 H2(g)", "rev-vdW-DF2": 2.29, "r²SCAN+rVV10": 2.47, "optB88-vdW": 2.32, "RPBE": 3.3, "range": "1.01 eV, 39% of their mean size (0.18 eV without RPBE)", "signs": "agree"}, "in_rev-vdW-DF2": {"bonded": "C to 1 Si and 1 W; C to 1 W; C to 1 Si", "bonds_to_the_slab_Å": {"C1–Si(s)": [1.84], "C1–W(s)": [2.43], "C3–W(s)": [2.59], "C5–Si(s)": [1.95]}, "own_bonds_Å": {"C1–H2": 1.1, "C1–C3": 1.41, "C3–H4": 1.1, "C3–C5": 1.5, "C5–H6": 1.1, "C5–H7": 1.1}, "bader_charge_e": -1.42, "bader_charges_e": {"C1": -0.87, "H2": 0.06, "C3": -0.12, "H4": 0.03, "C5": -0.58, "H6": 0.03, "H7": 0.03}, "work_function_eV": {"clean": 4.63, "with_it": 4.26}, "d_band_centre_of_the_bonded_atoms_when_clean_eV": -0.31, "largest_move_of_a_slab_atom_Å": 0.21, "poses_and_their_eV_above_it_on_the_structures_mesh": [["C to 1 Si and 1 W; C to 1 W; C to 1 Si", 0.0], ["C to 2 Si; C to 1 Si (×2)", 0.16], ["C to 1 Si (×2)", 0.27], ["C to 1 Si (×2)", 0.51], ["C to 1 Si and 1 W; C to 1 Si", 0.68]], "structure_Å": "C1 0.00 0.00 1.08; H2 -0.73 0.75 1.41; C3 1.36 0.17 1.38; H4 1.98 -0.74 1.43; C5 2.03 1.42 1.87; H6 1.32 2.18 2.22; H7 2.79 1.23 2.64; W(s) 0.85 0.52 -1.14; Si(s) -0.56 -1.38 0.00; Si(s) 2.78 1.97 0.15"}, "run_times": ["a search for a fragment's poses with the learned potential PET-MAD (91 atoms): 410 s on 16 vCPUs (AMD EPYC).", "relaxations with a learned potential, and not DFT (91 atoms): 18 s on one shared H100.", "rev-vdW-DF2 relaxation of a slab, 6 runs (84 to 91 atoms): 26 to 308 s each on 16 vCPUs (AMD EPYC, Intel Xeon).", "rev-vdW-DF2 single point on a slab, with a search for lower electronic states, 3 runs (84 to 91 atoms): 16 to 231 s each on 16 vCPUs (AMD EPYC).", "r²SCAN+rVV10 single point on a slab, with a search for lower electronic states, 2 runs (84 to 91 atoms): 82 to 172 s each on 16 vCPUs (AMD EPYC).", "optB88-vdW single point on a slab, with a search for lower electronic states, 2 runs (84 to 91 atoms): 29 to 170 s each on 16 vCPUs (AMD EPYC, Intel Xeon).", "RPBE single point on a slab, with a search for lower electronic states, 2 runs (84 to 91 atoms): 19 to 143 s each on 16 vCPUs (AMD EPYC, Intel Xeon).", "rev-vdW-DF2 force constants of an adsorbate by finite differences in the DFT code, 2 runs (91 atoms): 257 to 1,182 s each on 16 vCPUs (AMD EPYC, Intel Xeon)."]}